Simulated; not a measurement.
{"material": "amorphous Zr₀.₇La₀.₃O₁.₁₃N₀.₄₈ on monolayer MoS₂", "family": "amorphous insulators on monolayer channels", "design": {"channel": "MoS2", "host": "Zr", "guest": "La", "share": 0.3, "nitrogen": 0.3}, "what": "one periodic stack of amorphous Zr₀.₇La₀.₃O₁.₁₃N₀.₄₈ and monolayer MoS₂, with two interfaces", "formula": "La12Mo12Zr28H8N20O48S24", "method": "A stack is periodic, with one perfect trigonal prismatic sheet of 12 formula units between the two faces of a film of the insulator. The film was melted and quenched alone by the learned potential PET-MAD, with every mass set to 25 u, and four hydrogens on each face, which extra anions balance (two H₂O in an oxide). Restraints kept it within 21 Å, the anions apart, and each hydrogen on an anion near its face. That potential, with D3's dispersion, laid the sheet on the film and set the stack's height. Then r²SCAN+rVV10 relaxed its atoms for up to about eight steps at Γ, and r²SCAN at one other k-point lined up the sheet and the film's middle by the potentials at their atoms. The insulator's edges are medians over 6 cells of the glass alone, which PET-MAD quenched and r²SCAN relaxed. They are from PBE0 with 1/ε∞ of exact exchange, in one snapshot of PET-MAD's zero-point and 300 K vibrations. The sheet is cut from the 2H crystal, as r²SCAN+rVV10 relaxes that. Its edges are the free sheet's in HSE06, each moved as spin–orbit coupling moves r²SCAN's. The code is our DFT code, but for the crystal, the spin–orbit shifts and the glass's ε∞, which are VASP's.", "check_against_measurements": {"summary": "This method failed its check, against 20 barriers for holes by photoemission on MoS₂ and WS₂ of one or more layers. A change of insulator was 1.31 eV off (root mean square), where 0.5 was allowed and predicting no change gives 1.28. The values were 1.0 eV off, and the worst, one each of TiO₂ and ZnO, 2.5 eV. Three changes of channel on silica were 0.95 eV off, against 0.57. Six conduction edges by internal photoemission were from 0.4 eV too low to 1.4 eV too high. These figures are from before hydrogen was tethered to the anions in the melt. The channel's gap, which the barrier for electrons subtracts, is unchecked, as are the density, the permittivity and the bonds.", "properties": {}}, "caveats": ["The barriers rest on the dipoles of the film's faces, which the potential and the assumed amount of hydrogen set, and the standard errors leave that out. The potential feels no long-range field, and nothing keeps a film unpolarised. So a stack's barriers are for the film's middle, between faces whose own can differ by 2 eV. An insulator that is grown on a sheet may meet it quite differently, and its screening of the sheet's gap isn't included.", "A stack has a gap if r²SCAN gives it over 0.3 eV at its one k-point. The others are averaged in, and the mean is unsound if they are the majority.", "By our own rule, a cell is partly crystallised if its cations' strongest Bragg peak is over half a perfect crystal's. Glassy ones have 0.15 to 0.4 of it, and some lie between.", "The hybrid's gaps of these glasses can miss those of real films by about 2 eV either way. Silica's is 9.9 eV against a measured 8.9 (Afanas'ev and Stesmans, 2000).", "The quick quench leaves defects in some films, such as molecules of water, or silicon with under four anions."], "against_photoemission": "This very pair wasn't compared. In the check's ZrO₂ on monolayer MoS₂, the barrier for holes is 1.51 eV below one group's measured value. In the check's ZrO₂ on multilayer MoS₂, the barrier for holes is 0.23 eV above one group's measured value. Those two groups' measurements conflict by about 1.7 eV, once the calculated change with thickness is allowed for. Nitrogen moves the valence edge, and this design may miss by another amount.", "this_stack": {"electron_barrier_ev": 2.107, "hole_barrier_ev": -0.311, "r2scan_gap_at_one_k_point_ev": 1.097}, "mean_of_all_stacks": {"electron_barrier_ev": 2.581, "hole_barrier_ev": -0.789, "percent_with_a_gap": 93.75}, "partly_crystallised": false, "strongest_bragg_peak_of_the_cations": 0.255, "closest_pair_across_without_hydrogen": {"atoms": "S–O", "angstrom": 2.78}, "hydrogens_on_no_anion": 0, "oxygens_with_two_or_more_hydrogens": 0, "quench_ps": 13.8, "structure_from_learned_potential": {"lattice_angstrom": [[11.0, 0.0, 0.0], [-5.5, 9.526, 0.0], [0.0, 0.0, 24.312]], "sites_fractional": [["Mo", 0.1733, 0.6744, 0.0567], ["S", 0.8412, 0.3402, 0.9918], ["S", 0.8385, 0.3381, 0.1198], ["Mo", 0.3386, 0.0059, 0.0555], ["S", 0.0056, 0.6727, 0.9928], ["S", 0.0065, 0.6737, 0.1205], ["Mo", 0.1746, 0.1737, 0.056], ["S", 0.8422, 0.8395, 0.9931], ["S", 0.8424, 0.8412, 0.1199], ["Mo", 0.3406, 0.5068, 0.0575], ["S", 0.0085, 0.174, 0.9919], ["S", 0.0068, 0.1718, 0.12], ["Mo", 0.5048, 0.8393, 0.0557], ["S", 0.1761, 0.508, 0.9945], ["S", 0.1727, 0.5073, 0.1208], ["Mo", 0.506, 0.3406, 0.0563], ["S", 0.173, 0.0068, 0.9917], ["S", 0.1744, 0.0073, 0.12], ["Mo", 0.6734, 0.673, 0.0571], ["S", 0.3409, 0.3422, 0.9924], ["S", 0.3403, 0.3404, 0.1204], ["Mo", 0.8416, 0.0065, 0.0555], ["S", 0.5055, 0.6717, 0.9935], ["S", 0.5071, 0.6761, 0.1209], ["Mo", 0.6728, 0.1724, 0.0547], ["S", 0.3382, 0.8394, 0.9917], ["S", 0.3402, 0.8414, 0.1201], ["Mo", 0.8393, 0.5061, 0.0565], ["S", 0.5055, 0.1735, 0.9913], ["S", 0.5062, 0.1731, 0.1183], ["Mo", 0.0086, 0.8407, 0.0563], ["S", 0.6724, 0.5063, 0.9939], ["S", 0.6732, 0.5062, 0.1211], ["Mo", 0.0072, 0.3393, 0.0565], ["S", 0.6726, 0.0045, 0.991], ["S", 0.6736, 0.0065, 0.1187], ["O", 0.6295, 0.7182, 0.5189], ["O", 0.5199, 0.4021, 0.7104], ["N", 0.5334, 0.4651, 0.588], ["O", 0.0283, 0.0255, 0.3178], ["O", 0.1865, 0.517, 0.735], ["La", 0.8316, 0.5977, 0.3307], ["La", 0.9264, 0.9717, 0.6658], ["O", 0.3847, 0.7193, 0.8687], ["O", 0.4458, 0.5335, 0.7912], ["Zr", 0.5364, 0.6704, 0.8515], ["Zr", 0.5995, 0.6944, 0.6035], ["N", 0.7564, 0.2792, 0.6213], ["O", 0.054, 0.8388, 0.6], ["N", 0.7583, 0.7028, 0.6505], ["Zr", 0.6318, 0.6113, 0.7242], ["O", 0.7875, 0.9186, 0.2324], ["Zr", 0.9779, 0.2099, 0.484], ["O", 0.5143, 0.5236, 0.4167], ["La", 0.2617, 0.3408, 0.7443], ["Zr", 0.6391, 0.3855, 0.6379], ["O", 0.6387, 0.8653, 0.8267], ["O", 0.2779, 0.1576, 0.5634], ["Zr", 0.0101, 0.7322, 0.5266], ["N", 0.0692, 0.5809, 0.5059], ["N", 0.0611, 0.7578, 0.8498], ["La", 0.5249, 0.9775, 0.8536], ["O", 0.47, 0.2522, 0.4642], ["Zr", 0.2699, 0.1056, 0.482], ["Zr", 0.0592, 0.4477, 0.3163], ["O", 0.5961, 0.4363, 0.3143], ["N", 0.3097, 0.2197, 0.2522], ["O", 0.748, 0.8781, 0.7317], ["N", 0.4932, 0.665, 0.6824], ["O", 0.2382, 0.3773, 0.652], ["O", 0.6768, 0.6764, 0.9033], ["Zr", 0.5748, 0.8846, 0.6965], ["O", 0.793, 0.1464, 0.8467], ["O", 0.5784, 0.0884, 0.2309], ["O", 0.5253, 0.9462, 0.41], ["O", 0.738, 0.7576, 0.3463], ["Zr", 0.3256, 0.3588, 0.5824], ["La", 0.2676, 0.8208, 0.403], ["Zr", 0.7159, 0.1056, 0.5784], ["O", 0.7959, 0.4917, 0.8853], ["N", 0.3329, 0.2737, 0.3639], ["O", 0.5848, 0.1793, 0.3577], ["Zr", 0.7208, 0.1276, 0.4002], ["Zr", 0.944, 0.6771, 0.6591], ["N", 0.9621, 0.9495, 0.8353], ["N", 0.0555, 0.6074, 0.3689], ["Zr", 0.238, 0.55, 0.5053], ["Zr", 0.2346, 0.0853, 0.3209], ["O", 0.3434, 0.5858, 0.5792], ["La", 0.9279, 0.3463, 0.7087], ["O", 0.525, 0.5941, 0.2489], ["O", 0.6037, 0.0404, 0.7504], ["O", 0.3519, 0.6542, 0.4412], ["Zr", 0.9351, 0.4337, 0.5766], ["O", 0.4768, 0.1795, 0.6536], ["N", 0.0104, 0.2951, 0.2543], ["O", 0.9046, 0.3127, 0.3638], ["N", 0.8924, 0.7244, 0.4624], ["Zr", 0.2725, 0.602, 0.6601], ["N", 0.9508, 0.236, 0.5623], ["Zr", 0.1247, 0.929, 0.7892], ["Zr", 0.5252, 0.0063, 0.3023], ["N", 0.1076, 0.3975, 0.4424], ["Zr", 0.5428, 0.3238, 0.3867], ["La", 0.5952, 0.7781, 0.4318], ["N", 0.6874, 0.9334, 0.6249], ["N", 0.0335, 0.8354, 0.7183], ["O", 0.4704, 0.8033, 0.3021], ["O", 0.9475, 0.5203, 0.2663], ["Zr", 0.8388, 0.6826, 0.8631], ["Zr", 0.9009, 0.0867, 0.2777], ["O", 0.3655, 0.8195, 0.6663], ["O", 0.3248, 0.9324, 0.8002], ["O", 0.2658, 0.4726, 0.331], ["O", 0.5251, 0.0337, 0.5516], ["Zr", 0.9534, 0.4695, 0.4322], ["O", 0.0601, 0.4401, 0.8782], ["Zr", 0.3023, 0.4205, 0.4088], ["O", 0.7266, 0.6525, 0.7979], ["O", 0.0895, 0.1084, 0.4707], ["La", 0.3325, 0.9775, 0.6032], ["O", 0.6085, 0.2408, 0.8405], ["Zr", 0.6348, 0.7836, 0.2816], ["O", 0.8108, 0.0254, 0.4457], ["Zr", 0.8461, 0.352, 0.8581], ["N", 0.7339, 0.0316, 0.3273], ["O", 0.261, 0.1367, 0.7684], ["O", 0.321, 0.9592, 0.3167], ["N", 0.059, 0.5515, 0.6394], ["O", 0.2999, 0.3917, 0.5006], ["La", 0.6619, 0.5226, 0.499], ["Zr", 0.8421, 0.0254, 0.7956], ["La", 0.4772, 0.1645, 0.7489], ["O", 0.792, 0.4912, 0.6959], ["O", 0.1923, 0.9903, 0.4031], ["O", 0.9276, 0.4452, 0.7903], ["La", 0.1819, 0.6408, 0.816], ["O", 0.7517, 0.4536, 0.4089], ["Zr", 0.4071, 0.4133, 0.2873], ["N", 0.8371, 0.5519, 0.5695], ["N", 0.9736, 0.1582, 0.7349], ["O", 0.226, 0.9094, 0.5033], ["La", 0.9471, 0.9211, 0.4101], ["O", 0.8146, 0.2652, 0.469], ["H", 0.0519, 0.32, 0.2157], ["H", 0.3029, 0.193, 0.2118], ["H", 0.574, 0.1284, 0.1962], ["H", 0.9129, 0.4672, 0.2327], ["H", 0.5868, 0.3033, 0.8605], ["H", 0.0998, 0.4409, 0.9137], ["H", 0.1182, 0.8039, 0.8847], ["H", 0.0006, 0.9975, 0.8724]]}, "structure_after_r2scan": {"lattice_angstrom": [[11.0, 0.0, 0.0], [-5.5, 9.526, 0.0], [0.0, 0.0, 24.312]], "sites_fractional": [["Mo", 0.2096, 0.7064, 0.0595], ["S", 0.8764, 0.372, 0.9956], ["S", 0.8759, 0.3715, 0.1241], ["Mo", 0.3765, 0.0394, 0.059], ["S", 0.0415, 0.7039, 0.9951], ["S", 0.0431, 0.7069, 0.1237], ["Mo", 0.2105, 0.2065, 0.0588], ["S", 0.8753, 0.8713, 0.9949], ["S", 0.8794, 0.8739, 0.1232], ["Mo", 0.3771, 0.5405, 0.0608], ["S", 0.0434, 0.2064, 0.9948], ["S", 0.0436, 0.2039, 0.1232], ["Mo", 0.5426, 0.8734, 0.06], ["S", 0.2114, 0.5398, 0.9966], ["S", 0.2094, 0.5401, 0.1246], ["Mo", 0.5438, 0.3743, 0.0598], ["S", 0.2103, 0.0398, 0.9943], ["S", 0.2096, 0.0387, 0.1227], ["Mo", 0.7102, 0.7066, 0.0605], ["S", 0.378, 0.3755, 0.9952], ["S", 0.3762, 0.3727, 0.124], ["Mo", 0.8766, 0.0388, 0.0589], ["S", 0.543, 0.7065, 0.9969], ["S", 0.5439, 0.7084, 0.1248], ["Mo", 0.7098, 0.2056, 0.0594], ["S", 0.3766, 0.8731, 0.9948], ["S", 0.3754, 0.8731, 0.1238], ["Mo", 0.8756, 0.5386, 0.0601], ["S", 0.5438, 0.2074, 0.9949], ["S", 0.543, 0.207, 0.1228], ["Mo", 0.0432, 0.8726, 0.0585], ["S", 0.7099, 0.5404, 0.9969], ["S", 0.71, 0.5396, 0.1251], ["Mo", 0.0433, 0.3721, 0.06], ["S", 0.7085, 0.0384, 0.9948], ["S", 0.7111, 0.04, 0.1237], ["O", 0.6166, 0.7079, 0.5162], ["O", 0.5146, 0.3997, 0.7107], ["N", 0.5211, 0.4567, 0.5862], ["O", 0.01, 0.0089, 0.317], ["O", 0.1791, 0.5114, 0.7333], ["La", 0.8145, 0.5825, 0.326], ["La", 0.9173, 0.9609, 0.6653], ["O", 0.389, 0.7182, 0.8721], ["O", 0.4342, 0.5372, 0.7916], ["Zr", 0.5397, 0.6681, 0.8529], ["Zr", 0.5917, 0.6823, 0.6017], ["N", 0.7496, 0.2716, 0.6232], ["O", 0.0375, 0.8293, 0.601], ["N", 0.7439, 0.6824, 0.6509], ["Zr", 0.62, 0.6093, 0.7248], ["O", 0.7789, 0.9057, 0.2298], ["Zr", 0.9557, 0.1956, 0.4795], ["O", 0.4996, 0.5124, 0.4135], ["La", 0.2562, 0.3347, 0.743], ["Zr", 0.6359, 0.3867, 0.6375], ["O", 0.6407, 0.8617, 0.8284], ["O", 0.2624, 0.1482, 0.563], ["Zr", 0.994, 0.7201, 0.527], ["N", 0.0538, 0.5712, 0.503], ["N", 0.0594, 0.7484, 0.8503], ["La", 0.5237, 0.9737, 0.8499], ["O", 0.4531, 0.241, 0.4619], ["Zr", 0.2512, 0.0979, 0.4815], ["Zr", 0.0462, 0.4368, 0.3156], ["O", 0.579, 0.4207, 0.3111], ["N", 0.2916, 0.2085, 0.2507], ["O", 0.7355, 0.8656, 0.7318], ["N", 0.4846, 0.6602, 0.6793], ["O", 0.2286, 0.3701, 0.6513], ["O", 0.6878, 0.6804, 0.9056], ["Zr", 0.5669, 0.879, 0.6937], ["O", 0.7971, 0.1441, 0.8453], ["O", 0.531, 0.0519, 0.2287], ["O", 0.501, 0.931, 0.4015], ["O", 0.7216, 0.7435, 0.3437], ["Zr", 0.313, 0.3509, 0.5807], ["La", 0.2434, 0.8074, 0.408], ["Zr", 0.7078, 0.0983, 0.5783], ["O", 0.7946, 0.4851, 0.8888], ["N", 0.3163, 0.2615, 0.3621], ["O", 0.5644, 0.1643, 0.3528], ["Zr", 0.7043, 0.1167, 0.3942], ["Zr", 0.9379, 0.6682, 0.6611], ["N", 0.9573, 0.9369, 0.8335], ["N", 0.0372, 0.5938, 0.3671], ["Zr", 0.2183, 0.5323, 0.503], ["Zr", 0.2156, 0.0705, 0.3203], ["O", 0.3248, 0.5705, 0.5766], ["La", 0.9216, 0.3395, 0.7088], ["O", 0.5139, 0.5819, 0.2455], ["O", 0.5989, 0.033, 0.7501], ["O", 0.3336, 0.644, 0.4407], ["Zr", 0.9227, 0.424, 0.5766], ["O", 0.4704, 0.1761, 0.6525], ["N", 0.9962, 0.2818, 0.2529], ["O", 0.8858, 0.2971, 0.3593], ["N", 0.8816, 0.708, 0.4609], ["Zr", 0.2632, 0.596, 0.6581], ["N", 0.9365, 0.2317, 0.5575], ["Zr", 0.1251, 0.9229, 0.789], ["Zr", 0.4909, 0.9744, 0.3038], ["N", 0.0899, 0.3836, 0.4389], ["Zr", 0.526, 0.3093, 0.3842], ["La", 0.5746, 0.7655, 0.4285], ["N", 0.6863, 0.928, 0.624], ["N", 0.0258, 0.825, 0.7199], ["O", 0.4491, 0.7779, 0.2986], ["O", 0.9366, 0.5083, 0.2628], ["Zr", 0.8374, 0.6736, 0.8608], ["Zr", 0.8847, 0.0734, 0.2766], ["O", 0.3583, 0.8143, 0.6638], ["O", 0.3214, 0.9207, 0.7994], ["O", 0.2516, 0.4606, 0.3282], ["O", 0.5167, 0.0247, 0.5517], ["Zr", 0.9338, 0.4603, 0.4309], ["O", 0.0626, 0.4364, 0.8804], ["Zr", 0.2877, 0.4084, 0.4065], ["O", 0.7094, 0.638, 0.8002], ["O", 0.0651, 0.0907, 0.4717], ["La", 0.323, 0.9739, 0.6018], ["O", 0.6106, 0.2378, 0.8407], ["Zr", 0.6223, 0.7728, 0.2791], ["O", 0.7884, 0.01, 0.4402], ["Zr", 0.8484, 0.3487, 0.8585], ["N", 0.7101, 0.0104, 0.3221], ["O", 0.2615, 0.1324, 0.7699], ["O", 0.2897, 0.9335, 0.3169], ["N", 0.0496, 0.5457, 0.6382], ["O", 0.2866, 0.3781, 0.4975], ["La", 0.6431, 0.5092, 0.496], ["Zr", 0.8404, 0.0181, 0.7944], ["La", 0.4779, 0.1646, 0.7468], ["O", 0.7875, 0.4794, 0.6971], ["O", 0.1747, 0.9834, 0.4028], ["O", 0.9283, 0.4438, 0.7916], ["La", 0.1866, 0.6359, 0.8156], ["O", 0.7339, 0.4404, 0.4054], ["Zr", 0.3921, 0.4025, 0.2848], ["N", 0.8197, 0.5373, 0.5688], ["N", 0.9692, 0.1478, 0.7327], ["O", 0.2107, 0.9011, 0.5028], ["La", 0.9289, 0.9054, 0.4097], ["O", 0.7947, 0.2506, 0.4628], ["H", 0.0585, 0.3099, 0.2188], ["H", 0.2853, 0.1702, 0.212], ["H", 0.5498, 0.14, 0.2132], ["H", 0.9032, 0.4475, 0.231], ["H", 0.5923, 0.3047, 0.8594], ["H", 0.1053, 0.4389, 0.9153], ["H", 0.1208, 0.7922, 0.8846], ["H", 0.9893, 0.9797, 0.872]]}, "definitions": "The barrier for holes is the channel's valence edge less the insulator's, and that for electrons is the insulator's conduction edge less the channel's. By our own rule, the glass's valence edge passes over one filled level for every 20 anions, which in oxides usually puts it 0.2 to 0.7 eV under the highest, and with nitrogen can put it further. Its conduction edge passes over up to as many empty levels that are spread over fewer than ten atoms.", "run_times": ["r²SCAN and HSE06 on the channel in our DFT code, 2 runs (3 to 12 atoms): 8 to 30 s each on 16 vCPUs (AMD EPYC, Intel Xeon).", "melt, quench and vibrations of the glass with PET-MAD, 6 runs (97 atoms): 1,765 to 2,330 s each on 4 vCPUs (AMD EPYC).", "r²SCAN relaxation of the glass in our DFT code, 6 runs (97 atoms): 179 to 598 s each on 16 vCPUs (AMD EPYC).", "levels of the glass in our DFT code, once with HSE06 and twice with dielectric-dependent PBE0, 6 runs (97 atoms): 242 to 508 s each on 16 vCPUs (AMD EPYC, Intel Xeon).", "melt and quench of the film with PET-MAD, 16 runs (116 atoms): 1,036 to 2,234 s each on 4 vCPUs (AMD EPYC, Intel Xeon).", "relaxation of the sheet on the film with PET-MAD and D3, 16 runs (152 atoms): 264 to 747 s each on 4 vCPUs (AMD EPYC, Intel Xeon).", "r²SCAN+rVV10 relaxation of the stack in our DFT code, 16 runs (152 atoms): 82 to 581 s each on 16 vCPUs (AMD EPYC, Intel Xeon)."]}